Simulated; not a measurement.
{"formula": "SrZrN2", "space_group": "P4/nmm", "property": "dielectric response", "method": {"name": "r²SCAN perturbation theory, at 0 K", "program": "dft"}, "notes": ["The indices and the reflectance, at normal incidence, hold well below the gap and above the vibrations, and the polarisability is by Clausius and Mossotti's relation. A single permittivity is a mean over directions, and the single index and the reflectance follow from the mean electronic permittivity. The principal indices are listed lowest first, and the birefringence is their spread.", "Tensors have x along a and y in the plane of a and b, and a Born tensor is that of the atom at its site's listed position, with a row for each direction of the field. An element's sites are numbered in the structure's order.", "The listed frequencies are harmonic, at Γ and transverse, with each degenerate set given once. Stability away from Γ wasn't calculated.", "The remaining notes are on the crystal's structure and ground state.", "The gap in r²SCAN is typically 20 to 30% too narrow, by our tests."], "caution": "Some of these results are doubtful; see the notes after them.", "structure": {"origin_choice": 2, "cell": {"a": 4.056, "c": 8.275}, "sites": [["Sr", "2c", 0.25, 0.25, 0.3579], ["Zr", "2c", 0.25, 0.25, 0.9052], ["N", "2a", 0.75, 0.25, 0], ["N", "2c", 0.25, 0.25, 0.6626]], "relaxed_in": "r²SCAN", "starting_structure": "a calculated one from the Materials Project"}, "values": {"static_permittivity": 26.7, "electronic_permittivity": 6.24, "ionic_permittivity": 20.5, "refractive_index": 2.5, "principal_refractive_indices": [2.482, 2.482, 2.531], "birefringence": 0.048, "reflectance_below_the_gap": 0.183, "electronic_polarisability_Å3_per_formula_unit": 10.3, "static_permittivity_tensor": [[32.4, 0, 0], [0, 32.4, 0], [0, 0, 15.5]], "electronic_permittivity_tensor": [[6.16, 0, 0], [0, 6.16, 0], [0, 0, 6.41]], "born_charges_e": [{"site": "Sr", "mean": 2.53, "tensor": [[2.31, 0, 0], [0, 2.31, 0], [0, 0, 2.96]]}, {"site": "Zr", "mean": 4.12, "tensor": [[4.43, 0, 0], [0, 4.43, 0], [0, 0, 3.51]]}, {"site": "N1", "mean": -3.6, "tensor": [[-4.5, 0, 0], [0, -4.5, 0], [0, 0, -1.78]]}, {"site": "N2", "mean": -3.05, "tensor": [[-2.23, 0, 0], [0, -2.23, 0], [0, 0, -4.69]]}], "infrared_active_frequencies_cm-1": [80, 154, 195, 446, 508, 633], "permittivity_that_each_adds": [11.3, 1.72, 1.8, 4.34, 0.5, 0.79], "other_optical_frequencies_cm-1": [97, 165, 176, 252, 274, 328, 629, 738], "highest_polar_longitudinal_frequency_cm-1": 769}, "ground_state": {"method": "r²SCAN", "program": "dft", "energy_above_hull_meV_per_atom": 0, "magnetic_order": "none"}, "notes_on_the_results": {"notes": ["The k-mesh may be coarse for the vibrations. It wasn't refined further, since a small error in their forces would change the static permittivity by under 4%.", "Of the 20.5 that the ions add to the mean permittivity, 11.3 comes from the vibration at 80 cm⁻¹ (kinetic energy 57% Sr, 29% Zr and 14% N), 4.34 from that at 446 cm⁻¹ (83% N and 17% Zr) and 1.80 from that at 195 cm⁻¹ (90% N and 10% Zr). The polar vibrations' mean frequency, weighted by what each adds and taken over inverse squares, is 103 cm⁻¹.", "The lowest optical vibration's kinetic energy is 57% Sr, 29% Zr and 14% N, and the highest one's 90% N and 10% Zr.", "The structure's symmetry forbids piezoelectricity."], "on_the_method": {"known_error": "In our tests against measurements, in r²SCAN, electronic permittivities over 5, in transition metals' compounds, were typically 16% too high (12 crystals), and static ones from 20 to 40 were 16% off (20, mostly measured at room temperature)."}}, "run_times": {"this_property": ["r²SCAN DFPT Γ-point phonons, permittivity and Born charges with their ground state (8 atoms, 100 k-points, further k-points of its own for the field's response): 29 s on 16 vCPUs (Intel Xeon)."]}}